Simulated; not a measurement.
{"formula": "Ag4TiS4", "space_group": "I-42m", "property": "Pockels effect", "method": {"name": "r²SCAN perturbation theory for χ⁽²⁾, the Raman tensors, the Born charges and the vibrations at Γ, in a clamped cell at 0 K and at low optical frequency", "program": "The DFT code, with our own scripts for combining those by Veithen, Gonze and Ghosez's formula", "known_error": "In our tests of χ⁽²⁾, from which the electrons' part follows, on CdTe, ZnGeP₂, GaAs and ZnO, whose gaps in r²SCAN are under 1.5 eV, the largest entries were 1.2, 1.2, 1.35 and 3.2 times those measured with infrared light (ZnO's by Zu et al., arXiv:2304.14532), and a smaller entry was far rougher."}, "notes": ["The electrons' response keeps r²SCAN's own gap, which is about 1.4 eV on its k-mesh, though a mesh can miss the band edges. The electrons' part of r doesn't rest on the vibrations, and is given for its own best directions.", "The remaining notes are on the crystal's structure and ground state.", "r²SCAN puts Cu's and Ag's filled d levels too high, so such a compound's gap is typically 0.6 to 1.1 eV too narrow, and can close."], "values": {"largest_r_pm_per_V": null, "largest_n3r_pm_per_V": null, "largest_n3r_over_the_permittivity_along_the_field_pm_per_V": null, "largest_electrons_part_pm_per_V": 4.67, "refractive_indices_for_light_polarised": {"across c": 2.696, "along c": 2.588}}, "structure": {"cell": {"a": 6.045, "c": 10.713}, "sites": [["Ag", "4c", 0, 0.5, 0], ["Ag", "4e", 0, 0, 0.2984], ["Ti", "2a", 0, 0, 0], ["S", "8i", 0.2179, 0.2179, 0.1268]], "relaxed_in": "r²SCAN", "starting_structure": "a calculated one, made by putting other elements into a structure from the Materials Project or the Crystallography Open Database and relaxing it with the learned potential PET-OMat"}, "ground_state": {"method": "r²SCAN", "program": "dft", "energy_above_hull_meV_per_atom": 7, "magnetic_order": "none"}, "notes_on_the_results": {"notes": ["No r is given. A vibration at Γ is imaginary, at 21i cm⁻¹, so in r²SCAN the crystal would distort, unless zero-point motion or heat holds it. The ions' response is given only at a minimum. That vibration's kinetic energy is 90% Ag and 10% S. Moving the atoms along the vibration at 21i cm⁻¹ would lower the space group to Cm or C2, or further, depending on how its components are combined."]}, "run_times": {"this_property": ["r²SCAN DFPT Raman tensors and χ⁽²⁾ with their ground state (9 atoms, 4×4×4 k-mesh, further k-points of its own for the field's response): 52 s on 16 vCPUs (AMD EPYC).", "r²SCAN DFPT Γ-point phonons, permittivity and Born charges with their ground state (9 atoms, 75 k-points, further k-points of its own for the field's response): 36 s on 16 vCPUs (Intel Xeon).", "r²SCAN DFPT Γ-point phonons with their ground state (9 atoms, 288 k-points): 70 s on 16 vCPUs (Intel Xeon).", "Together these used 42 vCPU-minutes."]}}